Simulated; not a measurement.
{"formula": "Sr2ScAlS5", "space_group": "Cmc2_1", "property": "relaxed structure and formation energy", "method": {"name": "r²SCAN", "program": "dft", "known_error": "On compounds other than oxides and halides in our tests, it missed measured formation enthalpies by 0.06 eV per atom and volumes by 1.6% on average. Its competing phases and elements may have used any of our builds. Put on one zero, their energies agreed within 0.13 meV per atom in nine of ten, but about one magnetic run in fifty ended in another state."}, "notes": ["A learned potential took the relaxation's first steps, and DFT finished it. No distortion of lower symmetry was looked for, except any that an order of spins or orbitals brings, so the crystal may be unstable against one.", "The hull is built from a list of measured and predicted phases of these elements, in the same method. Most of those were relaxed by a learned potential and then loosely by DFT, which in a few left the potential's cell as it was.", "In our tests the cohesive energies of 22 transition metals missed by 0.4 eV per atom on average, and a compound carries its elements' errors in proportion.", "A label such as Sr1 counts that element's sites, in the structure's order.", "Our list of phases has no other structure of this formula, so none was compared.", "The gap in r²SCAN is typically 20 to 30% too narrow, by our tests."], "structure": {"cell": {"a": 3.864, "b": 17.317, "c": 12.316}, "sites": [["Sr", "4a", 0, 0.1164, 0], ["Sr", "4a", 0, 0.1298, 0.3616], ["Sc", "4a", 0, 0.2101, 0.6544], ["Al", "4a", 0, 0.4393, 0.2479], ["S", "4a", 0, 0.0495, 0.647], ["S", "4a", 0, 0.2919, 0.0176], ["S", "4a", 0, 0.3132, 0.3019], ["S", "4a", 0, 0.3516, 0.6769], ["S", "4a", 0, 0.5007, 0.4039]], "relaxed_in": "r²SCAN", "before_relaxation": {"source": "a calculated one from the Alexandria database", "space_group": "Cmc2_1", "cell": {"a": 3.877, "b": 17.414, "c": 12.349}, "sites": [["Sr", "4a", 0, 0.1171, 0], ["Sr", "4a", 0, 0.129, 0.3617], ["Sc", "4a", 0, 0.2105, 0.6545], ["Al", "4a", 0, 0.4383, 0.2472], ["S", "4a", 0, 0.0504, 0.6454], ["S", "4a", 0, 0.292, 0.0176], ["S", "4a", 0, 0.3125, 0.302], ["S", "4a", 0, 0.3518, 0.6769], ["S", "4a", 0, 0.4999, 0.4037]]}}, "values": {"formation_energy_eV_per_atom": -2.096, "energy_above_hull_meV_per_atom": 12, "cohesive_energy_eV_per_atom": 4.98, "band_gap_eV": 2.32, "gap_is_direct": false, "least_direct_gap_eV": 2.44, "density_g_per_cm3": 3.28, "volume_Å3_per_atom": 22.89, "magnetic_order": "none", "dimensions_of_bonding": 3, "is_polar": true, "nearest_neighbours_Å": {"Al–S": 2.2, "Sc–S": 2.47, "Sr–S": 2.96}, "neighbours": {"Sr1": "8 S at 2.96 to 3.40 Å", "Sr2": "8 S (7 at 3.00 to 3.26 and 1 at 3.78 Å) [1 more S at 4.08 Å]", "Sc": "6 S at 2.47 to 2.78 Å [ScS₆ octahedron, uneven bonds, angles 83 to 98°]", "Al": "4 S (1 at 2.20, 1 at 2.28 and 2 at 2.31 Å) [AlS₄ tetrahedron, angles 102 to 116°]", "S1": "2 Al at 2.31 Å (114° apart), 1 Sc at 2.78 Å and 2 Sr at 3.40 and 3.78 Å", "S2": "2 Sc at 2.56 Å (98° apart) and 3 Sr (2 at 3.04 and 1 at 3.05 Å)", "S3": "1 Al at 2.28 Å, 2 Sc at 2.68 Å and 3 Sr (1 at 3.26 and 2 at 3.34 Å)", "S4": "1 Sc at 2.47 Å and 4 Sr (2 at 2.96 and 2 at 3.00 Å)", "S5": "1 Al at 2.20 Å and 4 Sr (2 at 3.00 and 2 at 3.04 Å)"}, "shortest_distances_of_other_pairs_Å": {"Sc–Al": 3.43, "Sr–Al": 3.78, "Sr–Sr": 3.86, "Sc–Sc": 3.86, "Al–Al": 3.86, "Sr–Sc": 3.86}, "lowest_mixture_of_other_formulas": [{"formula": "SrAl2S4", "space_group": "Fddd", "share_of_atoms": 0.389, "formation_energy_eV_per_atom": -1.702, "structure_is_from": "the Materials Project"}, {"formula": "SrSc2S4", "space_group": "Pnma", "share_of_atoms": 0.389, "formation_energy_eV_per_atom": -2.312, "structure_is_from": "the Materials Project"}, {"formula": "SrS", "space_group": "Fm-3m", "share_of_atoms": 0.222, "formation_energy_eV_per_atom": -2.464, "structure_is_from": "the Materials Project"}], "energy_above_that_mixture_meV_per_atom": 12}, "notes_on_the_results": {"notes": ["Through its 8 S, Sr1 shares faces with 3 Sr, edges with 3 Sr, 3 Sc and 2 Al, and corners with 4 Sr, 3 Sc and 2 Al. Through its 8 S, Sr2 shares faces with 3 Sr and 1 Sc, edges with 3 Sr and 2 Sc, and corners with 4 Sr, 2 Sc and 5 Al. Through its 6 S, Sc shares a face with 1 Sr, edges with 5 Sr, 2 Sc and 2 Al, and corners with 5 Sr. Through its 4 S, Al shares edges with 2 Sr and 2 Sc, and corners with 7 Sr and 2 Al (Al–S–Al 114°).", "The formation energy is relative to fcc Sr (ferromagnetic in r²SCAN, unlike the real metal; the moments lower that metal by about 8 meV per Sr atom), hcp Sc (ferromagnetic in r²SCAN, unlike the real metal; the moments lower that metal by about 40 meV per Sc atom), fcc Al and orthorhombic S₈.", "No moments survive from a start with parallel spins.", "The band gap is indirect, from Γ to the zone-boundary point k = (0, 1, 0). The least direct gap lies at Γ. Here k is in the reciprocal axes of the conventional cell."]}, "run_times": {"relaxation_and_ground_state": ["The learned potential PET-MAD, first guess at the structure, which DFT may not use (18 atoms): 11 s on 4 vCPUs (AMD EPYC).", "r²SCAN single point, 2 runs (18 atoms): 33 s (24 k-points, spin-polarised) and 42 s (120 k-points) on 4 vCPUs (AMD EPYC).", "r²SCAN relaxation (18 atoms, 24 k-points, 6 steps): 39 s on 4 vCPUs (AMD EPYC).", "r²SCAN single point with band energies (18 atoms, 24 k-points, bands at 48 k-points): 14 s on 16 vCPUs (AMD EPYC).", "r²SCAN single point with band energies, 2 runs (18 atoms, 24 k-points, bands at 8 k-points): 23 s each on 4 vCPUs (AMD EPYC).", "Together these used 15 vCPU-minutes."]}}